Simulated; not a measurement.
{"formula": "ZrTi4Fe5", "space_group": "P4/mmm", "property": "optical response and colour of a metal", "method": {"name": "r²SCAN", "program": "dft", "known_error": "In our tests on 21 metals, its reflectance near 633 nm missed the measured one by 4 percentage points in the median, but by 19 to 28 in copper, TiN and AuAl₂, and in an earlier test by 38 in VN."}, "notes": ["The spectrum is that of independent particles, without local fields or spin–orbit coupling. The free electrons' damping isn't calculated, but taken as 0.1 eV. The transitions between bands are smeared by 0.1 eV, and their lifetimes, which would smooth peaks and dips, are left out.", "A reflectance is a flat surface's at normal incidence, and the colour is that of its mirror reflection in daylight. They and ε are means over polarisations. The film is free-standing and has that mean ε, and the sunlight is AM1.5G. The sphere is far smaller than the wavelength, and a value for a range is a mean over photon energy. The dip is the lowest clear local minimum from 390 to 750 nm, and its place is only rough.", "These are the figures of the magnetic order that is given, and can change much with that order. The plasma energy and colour can be far off if the moments are false.", "The lowest plasmon is taken as the first energy at which ε₁ rises through zero with an ε₂ under 2, or under 5 if that zero is sharp. The strongest peak of energy loss can lie far higher. Over 8 eV ε₁ often grazes zero, so the plasmon can be many eV wide, and another zero could have counted. Its energy hasn't been tested against measurement.", "The remaining notes are on the crystal's structure and ground state.", "r²SCAN puts the magnetic metals Cr, Fe and Co too low in energy beside many of their compounds, so one that has been made can seem unstable, most of all where that element is among its competing phases.", "r²SCAN can give a metal moments that are too large, or that the real one lacks, and can choose the wrong order."], "values": {"unscreened_plasma_energy_of_free_electrons_eV": 4.98, "least_unscreened_plasma_energy_over_polarisations_eV": 3.95, "polarisation_of_plasmon_and_onset": "across c", "lowest_plasmon_eV": 15.19, "interband_onset_eV": null, "reflectance_percent": {"450 nm": 48, "550 nm": 49, "633 nm": 50, "650 nm": 50}, "permittivity_at_633_nm": {"ε1": 3.0, "ε2": 19}, "dip_in_reflectance": {"wavelength_nm": 510, "reflectance_percent": 47}, "interband_ε2": {"0.5 eV": 61, "0.75 eV": 39, "1 eV": 25, "1.25 eV": 21, "1.5 eV": 19, "2 eV": 18, "3 eV": 19, "5 eV": 8.8}, "colour_CIELAB": {"L*": 75, "a*": 1, "b*": 1, "C*": 2}, "sunlight_absorbed_by_an_opaque_piece_percent": 42, "daylight_through_a_10_nm_film_percent": 25, "width_of_hyperbolic_range_eV": 0.0, "absorption_of_a_small_sphere_in_water_um2_per_um3": {"400 to 700 nm": 12, "700 to 1350 nm": 6.4}, "mean_interband_ε2_from_800_to_2500_nm": 31}, "structure": {"cell": {"a": 3.042, "c": 15.31}, "sites": [["Zr", "1a", 0, 0, 0], ["Ti", "2g", 0, 0, 0.2075], ["Ti", "2g", 0, 0, 0.4029], ["Fe", "1d", 0.5, 0.5, 0.5], ["Fe", "2h", 0.5, 0.5, 0.1136], ["Fe", "2h", 0.5, 0.5, 0.3065]], "relaxed_in": "r²SCAN", "starting_structure": "a calculated one from the Alexandria database"}, "ground_state": {"method": "r²SCAN", "program": "dft", "energy_above_hull_meV_per_atom": 59, "magnetic_order": "ferrimagnetic"}, "notes_on_the_results": {"notes": ["The free electrons' plasma energy is 4.98 eV (5.4 across c and 4.0 along c). The plasmon is given for light polarised across c, where the crystal conducts best. That polarisation's ε₁ first rises through zero at 1.56 eV, but with an ε₂ of 19 that is too damped to count as a plasmon. The lowest zero that is sharp, or has little loss, is the plasmon at 15.19 eV.", "Up to 8 eV, the mean ε₂ of the transitions between bands has a local peak of 21 at 3.8 eV. For light polarised across c, the ε₂ of the transitions between bands is already over 1 at 0.3 eV, the lowest energy that is looked at, so no onset is given. A clear window, in which it stays under 1 just above the plasmon, is looked for only where the plasmon lies under 5 eV.", "The absorption of a small sphere of it in water has no strong, clear peak between 0.5 and 5 eV, but rises to 53 μm² per μm³ by 5 eV. The sphere's plasmon needs ε₁ near −3.5 and a small ε₂.", "From 1.57 eV to 1.72 eV, ε₁ is negative for one polarisation and positive for another. But to count as hyperbolic it has to be larger in size than ε₂ in both, and no such range is 0.05 eV wide. Within that stretch it comes nearest at 1.64 eV, where ε is 0.90 + 19i across c and −1.0 + 20i along c."]}, "run_times": {"this_property": ["r²SCAN single point with independent-particle optics (10 atoms, 676 k-points, 338-point k-mesh for the optics, 171 bands, k·p interpolation between the k-points, spin-polarised): 82 s on 16 vCPUs (AMD EPYC)."]}}